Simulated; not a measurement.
{"series": "Ions by the loss of X from W(O)X3, in the gas", "what_changes": "the ligand X", "about": "These values are gathered from the members' own records, and the series may have further members that aren't given here. A pair of members is compared in the methods that have both. The methods disagree on it if two put it in opposite orders, each by more than any stated margin, and it's otherwise too close to tell if one is within that margin. Signs are counted likewise. A percentage is null where the mean size is within the margin. Agreement between methods doesn't show that they're right.", "quantities": [{"quantity": "the threshold at 0 K of dissociative attachment, with the electron on what is lost, in eV", "methods_and_checks": ["A threshold is the least energy that an electron has to bring for the parts at rest, with no barrier or resonance calculated, and a negative one means that the step gives out energy. Single points in PySCF, in a triple-zeta basis with diffuse functions (quadruple zeta for CCSD(T)), on ωB97X-D3(BJ) structures, with a shared spin–orbit shift and, unless the value is vertical, zero-point energy. A member may never have been made. Each ion has the lowest form that any start reached. Other isomers weren't searched for, and may lie lower. Thresholds of attachment aren't checked against measurements."], "members": [{"member": "e⁻ + WOCl3 → WOCl2 + Cl⁻ (X = Cl)", "note": "The singlet of WOCl2 lies too close to its triplet to be sure of its spin.", "ωB97M-V": 0.16, "PBE0-D3(BJ)": 0.26, "r²SCAN-D4": 0.35, "B2GP-PLYP-D3(BJ)": 0.37, "CCSD(T)": 0.19}, {"member": "e⁻ + WOBr3 → WOBr2 + Br⁻ (X = Br)", "note": "The singlet of WOBr2 lies too close to its triplet to be sure of its spin.", "ωB97M-V": -0.19, "PBE0-D3(BJ)": -0.05, "r²SCAN-D4": 0.03, "B2GP-PLYP-D3(BJ)": 0.14, "CCSD(T)": -0.14}], "agreement": {"margin": 0.05, "all methods": {"on_each_member's_sign": {"agree": 1, "disagree": 1}, "on_each_pair's_order": {"agree": 1, "disagree": 0}}, "PBE0-D3(BJ) against ωB97M-V": {"on_each_member's_sign": {"agree": 1, "disagree": 0, "too_close_to_tell": 1}, "on_each_pair's_order": {"agree": 1, "disagree": 0}, "mean_difference": 0.12, "mean_absolute_difference_as_percent_of_the_mean_size": 68.6, "mean_absolute_difference_in_changes_between_members_as_percent_of_their_mean_size": 11.4}, "r²SCAN-D4 against ωB97M-V": {"on_each_member's_sign": {"agree": 1, "disagree": 0, "too_close_to_tell": 1}, "on_each_pair's_order": {"agree": 1, "disagree": 0}, "mean_difference": 0.205, "mean_absolute_difference_as_percent_of_the_mean_size": 117.1, "mean_absolute_difference_in_changes_between_members_as_percent_of_their_mean_size": 8.6}, "B2GP-PLYP-D3(BJ) against ωB97M-V": {"on_each_member's_sign": {"agree": 1, "disagree": 1}, "on_each_pair's_order": {"agree": 1, "disagree": 0}, "mean_difference": 0.27, "mean_absolute_difference_as_percent_of_the_mean_size": 154.3, "mean_absolute_difference_in_changes_between_members_as_percent_of_their_mean_size": 34.3}, "CCSD(T) against ωB97M-V": {"on_each_member's_sign": {"agree": 2, "disagree": 0}, "on_each_pair's_order": {"agree": 1, "disagree": 0}, "mean_difference": 0.04, "mean_absolute_difference_as_percent_of_the_mean_size": 22.9, "mean_absolute_difference_in_changes_between_members_as_percent_of_their_mean_size": 5.7}}}, {"quantity": "the threshold at 0 K of dissociative ionisation, in eV", "methods_and_checks": ["A threshold is the least energy that an electron has to bring for the parts at rest, with no barrier or resonance calculated, and a negative one means that the step gives out energy. Single points in PySCF, in a triple-zeta basis with diffuse functions (quadruple zeta for CCSD(T)), on ωB97X-D3(BJ) structures, with a shared spin–orbit shift and, unless the value is vertical, zero-point energy. A member may never have been made. Each ion has the lowest form that any start reached. Other isomers weren't searched for, and may lie lower. The check that follows covers only the members that are marked as within it. On 16 measured thresholds of dissociative ionisation (of halomethanes, three hydrides and three carbonyls), ωB97M-V is off by a mean of 0.25 eV (2.1%), which passes the limit of 3% that was set beforehand, as do its trends."], "members": [{"member": "e⁻ + WOCl3 → WOCl2⁺ + Cl + 2 e⁻ (X = Cl)", "ωB97M-V": 12.53, "PBE0-D3(BJ)": 12.49, "r²SCAN-D4": 12.46, "B2GP-PLYP-D3(BJ)": 12.43, "CCSD(T)": 12.41}, {"member": "e⁻ + WOBr3 → WOBr2⁺ + Br + 2 e⁻ (X = Br)", "ωB97M-V": 11.67, "PBE0-D3(BJ)": 11.7, "r²SCAN-D4": 11.67, "B2GP-PLYP-D3(BJ)": 11.68, "CCSD(T)": 11.6}], "agreement": {"margin": 0.05, "all methods": {"on_each_member's_sign": {"agree": 2, "disagree": 0}, "on_each_pair's_order": {"agree": 1, "disagree": 0}}, "PBE0-D3(BJ) against ωB97M-V": {"on_each_member's_sign": {"agree": 2, "disagree": 0}, "on_each_pair's_order": {"agree": 1, "disagree": 0}, "mean_difference": -0.005, "mean_absolute_difference_as_percent_of_the_mean_size": 0.3, "mean_absolute_difference_in_changes_between_members_as_percent_of_their_mean_size": 8.1}, "r²SCAN-D4 against ωB97M-V": {"on_each_member's_sign": {"agree": 2, "disagree": 0}, "on_each_pair's_order": {"agree": 1, "disagree": 0}, "mean_difference": -0.035, "mean_absolute_difference_as_percent_of_the_mean_size": 0.3, "mean_absolute_difference_in_changes_between_members_as_percent_of_their_mean_size": 8.1}, "B2GP-PLYP-D3(BJ) against ωB97M-V": {"on_each_member's_sign": {"agree": 2, "disagree": 0}, "on_each_pair's_order": {"agree": 1, "disagree": 0}, "mean_difference": -0.045, "mean_absolute_difference_as_percent_of_the_mean_size": 0.5, "mean_absolute_difference_in_changes_between_members_as_percent_of_their_mean_size": 12.8}, "CCSD(T) against ωB97M-V": {"on_each_member's_sign": {"agree": 2, "disagree": 0}, "on_each_pair's_order": {"agree": 1, "disagree": 0}, "mean_difference": -0.095, "mean_absolute_difference_as_percent_of_the_mean_size": 0.8, "mean_absolute_difference_in_changes_between_members_as_percent_of_their_mean_size": 5.8}}}, {"quantity": "the threshold at 0 K of dissociative attachment, with the electron on what remains, in eV", "methods_and_checks": ["A threshold is the least energy that an electron has to bring for the parts at rest, with no barrier or resonance calculated, and a negative one means that the step gives out energy. Single points in PySCF, in a triple-zeta basis with diffuse functions (quadruple zeta for CCSD(T)), on ωB97X-D3(BJ) structures, with a shared spin–orbit shift and, unless the value is vertical, zero-point energy. A member may never have been made. Each ion has the lowest form that any start reached. Other isomers weren't searched for, and may lie lower. Thresholds of attachment aren't checked against measurements."], "members": [{"member": "e⁻ + WOCl3 → WOCl2⁻ + Cl (X = Cl)", "ωB97M-V": 1.72, "PBE0-D3(BJ)": 1.94, "r²SCAN-D4": 2.1, "B2GP-PLYP-D3(BJ)": 1.89, "CCSD(T)": 1.67}, {"member": "e⁻ + WOBr3 → WOBr2⁻ + Br (X = Br)", "ωB97M-V": 0.98, "PBE0-D3(BJ)": 1.33, "r²SCAN-D4": 1.5, "B2GP-PLYP-D3(BJ)": 1.36, "CCSD(T)": 1.03}], "agreement": {"margin": 0.05, "all methods": {"on_each_member's_sign": {"agree": 2, "disagree": 0}, "on_each_pair's_order": {"agree": 1, "disagree": 0}}, "PBE0-D3(BJ) against ωB97M-V": {"on_each_member's_sign": {"agree": 2, "disagree": 0}, "on_each_pair's_order": {"agree": 1, "disagree": 0}, "mean_difference": 0.285, "mean_absolute_difference_as_percent_of_the_mean_size": 21.1, "mean_absolute_difference_in_changes_between_members_as_percent_of_their_mean_size": 17.6}, "r²SCAN-D4 against ωB97M-V": {"on_each_member's_sign": {"agree": 2, "disagree": 0}, "on_each_pair's_order": {"agree": 1, "disagree": 0}, "mean_difference": 0.45, "mean_absolute_difference_as_percent_of_the_mean_size": 33.3, "mean_absolute_difference_in_changes_between_members_as_percent_of_their_mean_size": 18.9}, "B2GP-PLYP-D3(BJ) against ωB97M-V": {"on_each_member's_sign": {"agree": 2, "disagree": 0}, "on_each_pair's_order": {"agree": 1, "disagree": 0}, "mean_difference": 0.275, "mean_absolute_difference_as_percent_of_the_mean_size": 20.4, "mean_absolute_difference_in_changes_between_members_as_percent_of_their_mean_size": 28.4}, "CCSD(T) against ωB97M-V": {"on_each_member's_sign": {"agree": 2, "disagree": 0}, "on_each_pair's_order": {"agree": 1, "disagree": 0}, "mean_difference": 0.0, "mean_absolute_difference_as_percent_of_the_mean_size": 3.7, "mean_absolute_difference_in_changes_between_members_as_percent_of_their_mean_size": 13.5}}}]}